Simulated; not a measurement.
{"formula": "MnRh5Zn2", "space_group": "I4/mmm", "property": "altermagnetism and spin splitting", "method": {"name": "r²SCAN", "program": "dft", "known_error": "Its classing of a given order agreed with a second analysis for all 137 antiferromagnets in our tests, so it is as sure as the calculated order and structure."}, "notes": ["In the calculated order, spins are opposed in half of the Mn–Mn pairs at 3.91 Å and in all at 5.53 Å. The real crystal's pattern can be another.", "The remaining notes are on the crystal's structure and ground state.", "r²SCAN can give a metal moments that are too large, or that the real one lacks, and can choose the wrong order."], "structure": {"cell": {"a": 3.907, "c": 14.22}, "sites": [["Mn", "2a", 0, 0, 0], ["Rh", "2b", 0, 0, 0.5], ["Rh", "8g", 0, 0.5, 0.1267], ["Zn", "4e", 0, 0, 0.2492]], "relaxed_in": "r²SCAN", "starting_structure": "a calculated one from the Alexandria database"}, "values": {"is_altermagnet": false, "largest_spin_moment_within_a_sphere_μB": 3.7}, "ground_state": {"method": "r²SCAN", "program": "dft", "energy_above_hull_meV_per_atom": 57, "magnetic_order": "antiferromagnetic"}, "notes_on_the_results": {"notes": ["It isn't an altermagnet, since a translation takes one spin's atoms to the other's, which makes the two spins' bands the same at every k-point. None of the orders that were searched is one."]}}